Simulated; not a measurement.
{"formula": "Ag2SeO4", "space_group": "Fddd", "property": "core-level binding energy in X-ray photoemission", "of": {"line": "O 1s"}, "method": {"name": "HSE06 without the valence electrons' spin–orbit coupling, with a core electron taken out of one atom in a supercell of 42 atoms, and the valence electrons relaxed (ΔSCF)", "program": "dft", "known_error": "In our tests without moments, this calculation in HSE06 missed 25 measured lines of B to Ti by 0.45 eV on average, mostly on the low side."}, "notes": ["The hole leaves the supercell charged. The DFT code adds 0.62 eV for its periodic images, with the electrons' permittivity of 3.8 to 4.0 that it gives in r²SCAN.", "Counted from the valence band's top, an energy tells as much of that top as of the atom's charge, and a spectrum that is counted from the Fermi level would lie higher.", "The energies are the calculation's own, with no measured line to set their scale. In the supercell, the DFT code's search for a lower state of the electrons was off. Satellites, vibrations and surfaces are left out.", "The remaining notes are on the crystal's structure and ground state.", "r²SCAN puts Cu's and Ag's filled d levels too high, so such a compound's gap is typically 0.8 to 1.5 eV too narrow, and can close."], "caution": "The crystal's structure or ground state is in some doubt; see the notes after the results.", "values": {"binding_energy_from_the_valence_band_top_eV": 528.65, "counted_from": "the valence band's top"}, "structure": {"origin_choice": 2, "cell": {"a": 5.818, "b": 11.063, "c": 12.824}, "sites": [["Ag", "16f", 0.125, 0.427, 0.125], ["Se", "8a", 0.125, 0.125, 0.125], ["O", "32h", 0.0347, 0.2856, 0.4492]], "relaxed_in": "r²SCAN", "starting_structure": "a measured one from the Crystallography Open Database"}, "ground_state": {"method": "r²SCAN", "program": "dft", "energy_above_hull_meV_per_atom": 0, "magnetic_order": "none"}, "notes_on_the_results": {"notes": ["The same calculation in plain r²SCAN gives 530.16 eV. Part of that difference is the core's own, and alike in all of the element's crystals.", "The remaining notes are on the crystal's structure and ground state.", "Its cell's b ends 6% longer than in the measured structure from which it began, which is beyond the usual error."]}, "run_times": {"this_property": ["HSE06 single point (14 atoms, 48 k-points): 18 s on 16 vCPUs (AMD EPYC).", "r²SCAN DFPT permittivity and Born charges with their ground state (14 atoms, 192 k-points, further k-points of its own for the field's response): 51 s on 16 vCPUs (AMD EPYC).", "pydefect, image-charge correction: 2 s on 4 vCPUs (AMD EPYC).", "HSE06 ΔSCF core-level binding energy from a ground state and a spin-polarised core-hole run (42 atoms, 16 k-points): 19 min on 32 vCPUs (AMD EPYC).", "r²SCAN single point (14 atoms, 48 k-points): 11 s on 4 vCPUs (AMD EPYC).", "r²SCAN ΔSCF core-level binding energy from a ground state and a spin-polarised core-hole run (42 atoms, 16 k-points): 77 s on 16 vCPUs (AMD EPYC).", "Together these used 11 vCPU-hours."]}}